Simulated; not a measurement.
{"formula": "V5Mo4Cr2", "space_group": "P-1", "property": "relaxed structure and formation energy", "method": {"name": "r²SCAN", "program": "dft", "known_error": "On magnetic metals in our tests, it missed measured formation enthalpies by 0.08 eV per atom and volumes by 2% on average. Its competing phases and elements may have used any of our builds. Put on one zero, their energies agreed within 0.13 meV per atom in nine of ten, but about one magnetic run in fifty ended in another state."}, "notes": ["A learned potential took the relaxation's first steps, and DFT finished it. No distortion of lower symmetry was looked for, except any that an order of spins or orbitals brings, so the crystal may be unstable against one.", "The hull is built from a list of measured and predicted phases of these elements, in the same method. Most of those were relaxed by a learned potential and then loosely by DFT, which in a few left the potential's cell as it was.", "In our tests the cohesive energies of 22 transition metals missed by 0.4 eV per atom on average, and a compound carries its elements' errors in proportion.", "The states at the Fermi level are averaged over about 0.1 eV.", "A label such as V1 counts that element's sites, in the structure's order.", "The formation energy is relative to bcc V, bcc Mo and antiferromagnetic bcc Cr.", "Our list of phases has no other structure of this formula, so none was compared.", "r²SCAN puts the magnetic metals Cr, Fe and Co too low in energy beside many of their compounds, so one that has been made can seem unstable, most of all where that element is among its competing phases. In our tests, the formation energies of CoSb, Co₂P, Zr₂Co, HfCo₂, FeGe, FeSi and Cr₃Si lay about 0.1 to 0.2 eV per atom above measured ones, but those of Pt's alloys with Cr or Fe (CrPt₃, FePt, FePt₃ and Fe₃Pt) lay about as far below.", "r²SCAN can give a metal moments that are too large, or that the real one lacks, and can choose the wrong order."], "values": {"formation_energy_eV_per_atom": -0.019, "energy_above_hull_meV_per_atom": 83, "cohesive_energy_eV_per_atom": 4.82, "band_gap_eV": 0.0, "states_at_fermi_level_per_eV_per_atom": 0.78, "unenhanced_sommerfeld_coefficient_mJ_per_K2_per_mol_of_atoms": 1.83, "density_g_per_cm3": 8.01, "volume_Å3_per_atom": 13.99, "magnetic_order": "antiferromagnetic", "kind_of_order_is_decided_in_this_method": true, "net_moment_μB_per_formula_unit": 0.0, "dimensions_of_bonding": 3, "is_polar": false, "nearest_neighbours_Å": {"Cr–Cr": 2.51, "V–V": 2.52, "V–Mo": 2.57}, "neighbours": {"V1": "4 Mo (2 at 2.57 and 2 at 3.01 Å) and 10 V (6 at 2.60 to 2.66 and 4 at 3.02 to 3.06 Å)", "V2": "6 V at 2.52 to 3.02 Å, 2 Cr at 2.63 and 3.03 Å and 6 Mo (3 at 2.63 to 2.68 and 3 at 3.06 to 3.08 Å)", "V3": "6 V at 2.52 to 3.06 Å, 4 Cr (2 at 2.54 to 2.62 and 2 at 2.97 to 3.02 Å) and 4 Mo (2 at 2.63 to 2.64 and 2 at 3.05 to 3.06 Å)", "Mo1": "8 V (4 at 2.57 to 2.68 and 4 at 3.01 to 3.08 Å) and 6 Mo (4 at 2.65 to 2.66 and 2 at 3.06 to 3.08 Å)", "Mo2": "4 V (2 at 2.63 and 2 at 3.06 Å), 6 Mo (4 at 2.63 to 2.66 and 2 at 3.05 to 3.06 Å) and 4 Cr (1 at 2.64, 1 at 2.65 and 2 at 3.06 Å)", "Cr": "4 Cr (1 at 2.51, 2 at 2.66 and 1 at 2.96 Å), 6 V (3 at 2.54 to 2.63 and 3 at 2.97 to 3.03 Å) and 4 Mo (1 at 2.64, 1 at 2.65 and 2 at 3.06 Å)"}, "lowest_mixture_of_other_formulas": [{"formula": "V3Mo2", "space_group": "R-3m", "share_of_atoms": 0.455, "formation_energy_eV_per_atom": -0.121, "structure_is_by_analogy": true}, {"formula": "VMo", "space_group": "Pm-3m", "share_of_atoms": 0.364, "formation_energy_eV_per_atom": -0.13, "structure_is_from": "OQMD"}, {"formula": "Cr", "share_of_atoms": 0.182}], "energy_above_that_mixture_meV_per_atom": 83}, "structure": {"cell": {"a": 2.656, "b": 6.526, "c": 9.01, "alpha": 92.17, "beta": 95.43, "gamma": 97.62}, "sites": [["V", "1a", 0, 0, 0], ["V", "2i", 0.3637, 0.2658, 0.8155], ["V", "2i", 0.4527, 0.0844, 0.2749], ["Mo", "2i", 0.1789, 0.6412, 0.9095], ["Mo", "2i", 0.275, 0.4538, 0.364], ["Cr", "2i", 0.0913, 0.8259, 0.4551]], "relaxed_in": "r²SCAN", "before_relaxation": {"source": "a calculated one from the Alexandria database", "space_group": "P-1", "cell": {"a": 2.693, "b": 6.509, "c": 8.932, "alpha": 92.13, "beta": 95.75, "gamma": 97.92}, "sites": [["V", "1a", 0, 0, 0], ["V", "2i", 0.3566, 0.2647, 0.8119], ["V", "2i", 0.4556, 0.0818, 0.2811], ["Mo", "2i", 0.1801, 0.6418, 0.9087], ["Mo", "2i", 0.2704, 0.4531, 0.3656], ["Cr", "2i", 0.0915, 0.8273, 0.4553]]}}, "run_times": {"relaxation_and_ground_state": ["The learned potential PET-OMat, first guess at the structure, which DFT may not use (11 atoms): 9 s on 4 vCPUs (Intel Xeon).", "r²SCAN single point, 2 runs (11 atoms, 64 k-points, spin-polarised): 24 to 35 s each on 4 vCPUs (Intel Xeon).", "r²SCAN single point, 41 runs: from 8 s (11 atoms, 360 k-points, light settings) to 4.3 min (22 atoms, 320 k-points, spin-polarised) on 16 vCPUs, summing to 34 min.", "r²SCAN relaxation, 9 runs: from 19 s (11 atoms, 264 k-points, 7 steps) to 4.4 min (22 atoms, 120 k-points, spin-polarised, 8 steps) on 16 vCPUs, summing to 16 min.", "r²SCAN single point, 4 runs (11 atoms, spin-polarised, light settings): from 80 s (264 k-points) to 2.1 min (320 k-points) on 16 vCPUs, summing to 6.3 min.", "r²SCAN single point with band energies, 2 runs (22 atoms, 320 k-points, bands at 206 k-points, spin-polarised): 2.4 to 2.9 min each on 16 vCPUs (AMD EPYC).", "Together these used 17 vCPU-hours."]}}